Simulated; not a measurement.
{"formula": "SrSnGe2S6", "space_group": "C2/c", "property": "spin–orbit splittings at the band edges", "method": {"name": "r²SCAN with spin–orbit coupling", "program": "dft", "known_error": "In our tests on 11 semiconductors with no atom heavier than tellurium, r²SCAN's split-off energies were typically 5% under the measured ones (in Carrier and Wei, arXiv:cond-mat/0403409), while its gaps are usually too narrow, and its spin splittings have had only one test against measurement (Sakano et al., arXiv:1205.3005)."}, "notes": ["The bands, and so the gap, were made self-consistent with spin–orbit coupling, with no atom moved.", "The crystal has an inversion, which with time reversal keeps every level twofold, so no band's spins are split.", "Coordinates of k are in the reciprocal axes of the conventional cell.", "The remaining notes are on the crystal's structure and ground state.", "The gap in r²SCAN+rVV10 is typically 20 to 30% too narrow, by our tests."], "values": {"r²SCAN_gap_without_the_coupling_eV": 1.52, "r²SCAN_gap_with_the_coupling_eV": 1.52, "valence_top_at": "zone-boundary point k = (1, 0, 0)", "conduction_bottom_at": "near k = (0.42, 0, −0.1)", "valence_spin_splitting_meV": 0, "valence_spin_splitting_coefficient_α_eV_Å": 0, "conduction_spin_splitting_meV": 0, "conduction_spin_splitting_coefficient_α_eV_Å": 0}, "structure": {"cell": {"a": 13.066, "b": 11.528, "c": 6.978, "beta": 107.05}, "sites": [["Sr", "4e", 0, 0.1149, 0.25], ["Sn", "4e", 0, 0.7066, 0.25], ["Ge", "8f", 0.2131, 0.4138, 0.2334], ["S", "8f", 0.1104, 0.0961, 0.6762], ["S", "8f", 0.1429, 0.448, 0.4947], ["S", "8f", 0.1512, 0.2454, 0.1221]], "relaxed_in": "r²SCAN+rVV10", "starting_structure": "a calculated one from the Alexandria database"}, "ground_state": {"method": "r²SCAN+rVV10", "program": "dft", "energy_above_hull_meV_per_atom": 94, "magnetic_order": "none"}, "notes_on_the_results": {"notes": ["Without the coupling, neither edge is a threefold level that lies clear of the other bands, so no split-off energy is given."]}, "run_times": {"this_property": ["r²SCAN single point (20 atoms, 24 k-points): 12 s on 4 vCPUs (AMD EPYC).", "r²SCAN single point (20 atoms, 90 k-points): 13 s on 16 vCPUs (Intel Xeon).", "r²SCAN single point with band energies, 3 runs (20 atoms, 24 k-points): from 14 s (bands at 41 k-points) to 26 s (bands at 60 k-points) on 16 vCPUs (AMD EPYC), summing to 55 s.", "r²SCAN+SOC single point with band energies (20 atoms, 24 k-points, with a search for the band edges over many further k-points): 17 s on 16 vCPUs (AMD EPYC).", "Together these used 23 vCPU-minutes."]}}